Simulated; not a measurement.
{"formula": "CrFe4Pd15", "space_group": "P4/mmm", "property": "Bader charges", "method": {"name": "r²SCAN, with Bader's analysis of the density", "program": "our DFT code", "known_error": "In our tests on over 100 crystals, our DFT code's and VASP's mean charges of an element differed by 0.01 e in the median, and by about 0.3 e at most, in perchlorates, where our DFT code's match a calculation with all the electrons."}, "notes": ["Sites are numbered by element in the order of the structure's list, and are given only where an element's atoms differ by 0.05 e or more.", "A Bader charge is not an oxidation state: in a salt it's usually smaller, and in an alloy it also counts how the atoms share the space.", "Our own script averages the atoms' charges, and gives any maximum of the density on a bond between two like atoms of a non-metal or metalloid to those atoms.", "Electrons between the atoms, as in an electride, count as an atom's unless the density has a maximum there.", "The remaining notes are on the crystal's structure and ground state.", "r²SCAN puts the magnetic metals Cr, Fe and Co too low in energy beside many of their compounds, so one that has been made can seem unstable, most of all where that element is among its competing phases.", "r²SCAN can give a metal moments that are too large, or that the real one lacks, and can choose the wrong order."], "caution": "The crystal's structure or ground state is in some doubt; see the notes after the results.", "values": {"mean_charges_e": {"Cr": 1.0, "Fe": 0.85, "Pd": -0.29}, "charges_of_unlike_sites_e": {"Pd1": -0.39, "Pd2": -0.28, "Pd3": -0.27, "Pd4": -0.28, "Pd5": -0.31, "Pd6": -0.28}, "mean_basin_volumes_Å3": {"Cr": 10.9, "Fe": 10.8, "Pd": 15.7}}, "structure": {"cell": {"a": 3.869, "c": 19.335}, "sites": [["Cr", "1a", 0, 0, 0], ["Fe", "2g", 0, 0, 0.2002], ["Fe", "2g", 0, 0, 0.4002], ["Pd", "1c", 0.5, 0.5, 0], ["Pd", "2e", 0, 0.5, 0.5], ["Pd", "2h", 0.5, 0.5, 0.2019], ["Pd", "2h", 0.5, 0.5, 0.4007], ["Pd", "4i", 0, 0.5, 0.1035], ["Pd", "4i", 0, 0.5, 0.3014]], "relaxed_in": "r²SCAN", "starting_structure": "a calculated one from the Alexandria database"}, "ground_state": {"method": "r²SCAN", "program": "our DFT code", "energy_above_hull_meV_per_atom": 10, "magnetic_order": "ferrimagnetic", "kind_of_order_is_decided_in_this_method": false}, "notes_on_the_results": {"notes": ["The remaining notes are on the crystal's structure and ground state.", "The magnetic order is undecided, since the lowest states are too close to rank with confidence."]}, "run_times": {"this_property": ["Our DFT code, r²SCAN single point with Bader charges (20 atoms, 864 k-points, spin-polarised): 97 s on 16 vCPUs (AMD EPYC)."]}}